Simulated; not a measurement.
{"formula": "Ca3Pd4Al4", "space_group": "I-43m", "property": "Bader charges", "method": {"name": "r²SCAN, with Bader's analysis of the density", "program": "our DFT code", "known_error": "In our tests on over 100 crystals, our DFT code's and VASP's mean charges of an element differed by 0.01 e in the median, and by about 0.3 e at most, in perchlorates, where our DFT code's match a calculation with all the electrons."}, "notes": ["A Bader charge is not an oxidation state: in a salt it's usually smaller, and in an alloy it also counts how the atoms share the space.", "Our own script averages the atoms' charges, and gives any maximum of the density on a bond between two like atoms of a non-metal or metalloid to those atoms.", "Electrons between the atoms, as in an electride, count as an atom's unless the density has a maximum there."], "structure": {"cell": {"a": 7.717}, "sites": [["Ca", "6b", 0, 0.5, 0.5], ["Pd", "8c", 0.1899, 0.1899, 0.1899], ["Al", "8c", 0.3721, 0.3721, 0.3721]], "relaxed_in": "r²SCAN", "starting_structure": "a calculated one from the Alexandria database"}, "values": {"mean_charges_e": {"Ca": 1.41, "Pd": -2.5, "Al": 1.45}, "mean_basin_volumes_Å3": {"Ca": 15.3, "Pd": 35.9, "Al": 10.0}}, "ground_state": {"method": "r²SCAN", "program": "our DFT code", "energy_above_hull_meV_per_atom": 73, "magnetic_order": "none"}, "notes_on_the_results": {"notes": ["The remaining notes are on the crystal's structure and ground state.", "Another structure of this formula, one from Alexandria in space group Immm, lies 27 meV per atom below the crystal."]}, "run_times": {"this_property": ["Our DFT code, r²SCAN single point with Bader charges (11 atoms, 8×8×8 k-mesh): 16 s on 4 vCPUs (AMD EPYC)."]}}